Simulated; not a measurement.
{"formula": "MgNi2O4", "space_group": "Cm", "property": "magnetic ground state among collinear orders", "method": {"name": "r²SCAN+U (U = 2.4 eV on Ni)", "program": "dft", "known_error": "On oxides and halides with a U in our tests, it told rightly whether a magnet has a net moment or is an antiferromagnet in 158 of 184, missed measured ordered moments by 0.3 μB on average, and gave an order to 10 of 11 that really have none. Its competing phases and elements may have used any of our builds. Put on one zero, their energies agreed within 0.13 meV per atom in nine of ten, but about one magnetic run in fifty ended in another state."}, "notes": ["The moments are spins alone, and a site's is that within a sphere whose radius is about 0.4 of its atom's shortest bond.", "A label such as Ni1 counts that element's sites, in the structure's order.", "The polarisation is averaged over about 0.1 eV."], "caution": "Some of these results are doubtful; see the notes after them.", "values": {"magnetic_order": "ferrimagnetic", "kind_of_order_is_decided_in_this_method": true, "net_moment_μB_per_formula_unit": 0.67, "magnetisation_T": 0.11, "site_moments_μB": {"Ni1": 0.98, "Ni2": -1.69, "Ni3": 0.98, "Ni4": 0.91, "Ni5": -1.72, "Ni6": 0.22, "Ni7": 0.99, "Ni8": 0.94, "Ni9": 0.94, "O1": 0.11, "O3": -0.1, "O6": -0.06, "O7": -0.05, "O8": -0.17, "O9": 0.07, "O10": -0.06, "O11": -0.09, "O12": -0.19, "O13": -0.14, "O14": -0.05, "O15": -0.12, "O16": -0.03, "O17": -0.06, "O18": -0.04}, "spin_polarisation_at_fermi_level_percent": 100, "whole_band_gap_of_the_insulating_spin_eV": 2.12, "list_of_orders": [{"order": "the ground state's order (spins opposed in none of the Ni1–Ni3 pairs at 2.80 Å, none of the Ni4–Ni8 pairs at 2.89 Å, none of the Ni3–Ni8 pairs at 2.89 Å, all of the Ni5–Ni9 pairs at 3.33 Å, all of the Ni2–Ni7 pairs at 3.34 Å and all of the Ni2–Ni4 pairs at 3.47 Å)", "energy_meV_per_magnetic_atom": -17.2}, {"order": "spins opposed in none of the Ni1–Ni3 pairs at 2.80 Å, none of the Ni4–Ni8 pairs at 2.89 Å, none of the Ni3–Ni8 pairs at 2.89 Å, none of the Ni5–Ni9 pairs at 3.33 Å, all of the Ni2–Ni7 pairs at 3.34 Å and all of the Ni2–Ni4 pairs at 3.47 Å", "energy_meV_per_magnetic_atom": -6.0}, {"order": "spins opposed in none of the Ni1–Ni3 pairs at 2.80 Å, all of the Ni4–Ni8 pairs at 2.89 Å, all of the Ni3–Ni8 pairs at 2.89 Å, all of the Ni5–Ni9 pairs at 3.33 Å, all of the Ni2–Ni7 pairs at 3.34 Å and none of the Ni2–Ni4 pairs at 3.47 Å", "energy_meV_per_magnetic_atom": -4.6}, {"order": "spins opposed in all of the Ni1–Ni3 pairs at 2.80 Å, none of the Ni4–Ni8 pairs at 2.89 Å, none of the Ni3–Ni8 pairs at 2.89 Å, all of the Ni5–Ni9 pairs at 3.33 Å, none of the Ni2–Ni7 pairs at 3.34 Å and all of the Ni2–Ni4 pairs at 3.47 Å", "energy_meV_per_magnetic_atom": -0.7}, {"order": "parallel spins", "energy_meV_per_magnetic_atom": 0}]}, "structure": {"cell": {"a": 10.164, "b": 5.74, "c": 14.24, "beta": 91.39}, "sites": [["Mg", "2a", 0, 0, 0], ["Mg", "2a", -0.0015, 0, 0.76], ["Mg", "2a", 0.0151, 0, 0.3814], ["Mg", "2a", 0.343, 0, 0.332], ["Mg", "2a", 0.6755, 0, 0.0465], ["Mg", "2a", 0.6701, 0, 0.6686], ["Ni", "2a", 0.1779, 0, 0.5497], ["Ni", "2a", 0.3455, 0, 0.0948], ["Ni", "2a", 0.3331, 0, 0.715], ["Ni", "2a", 0.503, 0, 0.8812], ["Ni", "2a", 0.6808, 0, 0.4268], ["Ni", "2a", 0.8469, 0, 0.2154], ["Ni", "4b", 0.0945, 0.2491, 0.2146], ["Ni", "4b", 0.2493, 0.249, 0.8797], ["Ni", "4b", 0.4269, 0.2488, 0.5479], ["O", "2a", -0.0064, 0, 0.1377], ["O", "2a", 0.0032, 0, 0.6215], ["O", "2a", 0.1611, 0, 0.2866], ["O", "2a", 0.1806, 0, 0.8091], ["O", "2a", 0.3496, 0, 0.4733], ["O", "2a", 0.3573, 0, 0.959], ["O", "2a", 0.488, 0, 0.6231], ["O", "2a", 0.5276, 0, 0.1423], ["O", "2a", 0.6491, 0, 0.8038], ["O", "2a", 0.6991, 0, 0.2939], ["O", "2a", 0.8205, 0, 0.9487], ["O", "2a", 0.8617, 0, 0.4736], ["O", "4b", 0.0949, 0.2337, 0.4751], ["O", "4b", 0.0991, 0.2648, 0.955], ["O", "4b", 0.255, 0.271, 0.1444], ["O", "4b", 0.2644, 0.221, 0.6282], ["O", "4b", 0.3996, 0.2242, 0.8011], ["O", "4b", 0.4375, 0.2724, 0.2867]], "relaxed_in": "r²SCAN+U (U = 2.4 eV on Ni)", "starting_structure": "a calculated one from the Materials Project"}, "ground_state": {"method": "r²SCAN+U", "program": "dft", "energy_above_hull_meV_per_atom": 55}, "notes_on_the_results": {"notes": ["By their coarse meshes of k-points, the list's energies can be several meV off.", "Another structure of this formula, one from our own calculations in space group Imma, lies 51 meV per atom below the crystal.", "Spins are parallel out to 2.95 Å, and opposed in all of the Ni5–Ni9 pairs at 3.33 Å and in all of the Ni2–Ni7 pairs at 3.34 Å. That leaves out the Ni atoms with smaller moments.", "This is the lowest state found from 71 collinear starts. The list's distances and energies, per magnetic atom, are from rougher runs with fewer k-points, on one structure close to the final one. With the two compared states relaxed and with the full k-points, this state lies 7.0 meV per magnetic atom below parallel spins. The list leaves out further states, from +2.5 up. The atoms that count as magnetic here are 11/12 of the Ni.", "The electrons with a U may settle in several states, and this is the lowest that a search found in this cell.", "It is a half-metal, with its gap in the minority spin.", "The crystal comes out as a metal with its U, which suits insulators: a U favours moments, and an order of charges or orbitals that would open a gap can be missed."]}}